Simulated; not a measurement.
{"formula": "YbMnIrGe2", "space_group": "I-4m2", "property": "Bader charges", "method": {"name": "r²SCAN, with Bader's analysis of the density", "program": "our DFT code", "known_error": "In our tests on over 100 crystals, our DFT code's and VASP's mean charges of an element differed by 0.01 e in the median, and by about 0.3 e at most, in perchlorates, where our DFT code's match a calculation with all the electrons."}, "notes": ["A Bader charge is not an oxidation state: in a salt it's usually smaller, and in an alloy it also counts how the atoms share the space.", "Our own script averages the atoms' charges, and gives any maximum of the density on a bond between two like atoms of a non-metal or metalloid to those atoms.", "Electrons between the atoms, as in an electride, count as an atom's unless the density has a maximum there.", "The values leave out spin–orbit coupling.", "The remaining notes are on the crystal's structure and ground state.", "r²SCAN binds trivalent Yb too weakly, by about 0.6 eV for each Yb atom beyond its usual error, and divalent YbCl₂ by 0.4, in our tests against measurement. It also puts Yb's filled 4f levels too high, which narrows the gap of a compound of divalent Yb or closes it.", "r²SCAN can give a metal moments that are too large, or that the real one lacks, and can choose the wrong order."], "caution": "The crystal's structure or ground state is in some doubt; see the notes after the results.", "structure": {"cell": {"a": 4.019, "c": 10.83}, "sites": [["Yb", "2a", 0, 0, 0], ["Mn", "2c", 0, 0.5, 0.25], ["Ir", "2d", 0, 0.5, 0.75], ["Ge", "4e", 0, 0, 0.3844]], "relaxed_in": "r²SCAN", "starting_structure": "a calculated one from the Open Quantum Materials Database"}, "values": {"mean_charges_e": {"Yb": 1.47, "Mn": 0.65, "Ir": -1.17, "Ge": -0.47}, "mean_basin_volumes_Å3": {"Yb": 15.7, "Mn": 12.2, "Ir": 22.6, "Ge": 18.5}}, "ground_state": {"method": "r²SCAN", "program": "our DFT code", "energy_above_hull_meV_per_atom": 0, "magnetic_order": "ferrimagnetic"}, "notes_on_the_results": {"notes": ["The remaining notes are on the crystal's structure and ground state.", "In its magnetic order, a distortion shifts atoms by up to 0.01 Å, which is averaged out in the structure that is given.", "Spin–orbit coupling takes the ground state's density of states at the Fermi level from 0.86 to 1.87 per eV per atom. So large a change may come from a sharp peak, and is then unreliable."]}, "run_times": {"this_property": ["Our DFT code, r²SCAN single point with Bader charges (10 atoms, 540 k-points, spin-polarised): 3.0 min on 16 vCPUs (AMD EPYC)."]}}